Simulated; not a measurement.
{"formula": "SnNbF6", "space_group": "C2/m", "property": "infrared spectrum", "method": {"name": "r²SCAN, from the harmonic vibrations at Γ and the Born charges, with those charges from Berry phases, and with the electronic permittivity in HSE06", "program": "dft", "known_error": "In our tests of r²SCAN on 200 measured infrared and Raman lines of 41 crystals, half of the frequencies were within 1.6% and nine in ten within 7%, soft ones worst, but no intensity was compared with a measurement; none of those tests was on a magnet."}, "notes": ["In our tests HSE06's electronic permittivity was 5% below the measured one in MnO, and 7 to 25% below PBEsol+U's in four oxides.", "By symmetry, the optical modes are 5Ag + 4Bg, seen in Raman spectra alone; and 5Au + 7Bu, seen in infrared spectra alone.", "Only a few kinds of bond are examined in naming a mode's motion, so it may also stretch others.", "The lines are at their harmonic, transverse frequencies, and a negative one is imaginary. Stability away from Γ wasn't calculated. Intensities are areas, averaged over directions and for a mole of the formula as it's written. A relative one has the largest as 100, and is null where symmetry forbids the line. Brackets give the direction of the field that is absorbed. Only the main shares of the kinetic energy are given.", "The values leave out spin–orbit coupling.", "The remaining notes are on the crystal's structure and ground state.", "r²SCAN can choose the wrong magnetic order, or give one to a crystal that really has none."], "caution": "Some of these results are doubtful; see the notes after them.", "structure": {"cell": {"a": 9.697, "b": 6.296, "c": 5.795, "beta": 121.13}, "sites": [["Sn", "2a", 0, 0, 0], ["Nb", "2d", 0, 0.5, 0.5], ["F", "4i", 0.2825, 0, 0.1632], ["F", "8j", 0.0557, 0.2699, 0.3298]], "relaxed_in": "r²SCAN", "starting_structure": "a calculated one from the Alexandria database"}, "values": {"infrared_active_lines": 12, "strongest_line_cm-1": 447, "its_intensity_km_per_mol": 1244, "total_intensity_km_per_mol": 4556, "highest_polar_longitudinal_frequency_cm-1": 624, "lines": [{"frequency_cm-1": -22, "symmetry": "Bg", "relative_intensity": null, "raman_active": true, "kinetic_energy": "F 100%", "motion": "turns NbF₆ groups"}, {"frequency_cm-1": 57, "symmetry": "Bu (⊥ b)", "relative_intensity": 24, "raman_active": false, "kinetic_energy": "F 72%, Sn 27%"}, {"frequency_cm-1": 69, "symmetry": "Au (∥ b)", "relative_intensity": 4, "raman_active": false, "kinetic_energy": "F 78%, Sn 22%", "motion": "bends NbF₆ groups"}, {"frequency_cm-1": 74, "symmetry": "Bg", "relative_intensity": null, "raman_active": true, "kinetic_energy": "F 100%", "motion": "turns NbF₆ groups"}, {"frequency_cm-1": 92, "symmetry": "Bu (⊥ b)", "relative_intensity": 23, "raman_active": false, "kinetic_energy": "Sn 61%, F 30%"}, {"frequency_cm-1": 111, "symmetry": "Au (∥ b)", "relative_intensity": 25, "raman_active": false, "kinetic_energy": "F 53%, Sn 39%"}, {"frequency_cm-1": 116, "symmetry": "Bu (⊥ b)", "relative_intensity": 7, "raman_active": false, "kinetic_energy": "F 51%, Sn 34%"}, {"frequency_cm-1": 126, "symmetry": "Au (∥ b)", "relative_intensity": 2, "raman_active": false, "kinetic_energy": "F 100%", "motion": "bends NbF₆ groups"}, {"frequency_cm-1": 129, "symmetry": "Ag", "relative_intensity": null, "raman_active": true, "kinetic_energy": "F 100%", "motion": "turns NbF₆ groups"}, {"frequency_cm-1": 163, "symmetry": "Ag", "relative_intensity": null, "raman_active": true, "kinetic_energy": "F 100%", "motion": "bends NbF₆ groups"}, {"frequency_cm-1": 175, "symmetry": "Bu (⊥ b)", "relative_intensity": 8, "raman_active": false, "kinetic_energy": "F 73%, Nb 26%", "motion": "bends NbF₆ groups"}, {"frequency_cm-1": 200, "symmetry": "Bg", "relative_intensity": null, "raman_active": true, "kinetic_energy": "F 100%", "motion": "bends NbF₆ groups"}, {"frequency_cm-1": 213, "symmetry": "Au (∥ b)", "relative_intensity": 0, "raman_active": false, "kinetic_energy": "F 76%, Nb 23%", "motion": "bends NbF₆ groups"}, {"frequency_cm-1": 216, "symmetry": "Ag", "relative_intensity": null, "raman_active": true, "kinetic_energy": "F 100%", "motion": "bends NbF₆ groups"}, {"frequency_cm-1": 218, "symmetry": "Bu (⊥ b)", "relative_intensity": 11, "raman_active": false, "kinetic_energy": "F 84%, Nb 16%", "motion": "bends NbF₆ groups"}, {"frequency_cm-1": 244, "symmetry": "Bg", "relative_intensity": null, "raman_active": true, "kinetic_energy": "F 100%", "motion": "stretches Nb–F antisymmetrically"}, {"frequency_cm-1": 363, "symmetry": "Ag", "relative_intensity": null, "raman_active": true, "kinetic_energy": "F 100%", "motion": "stretches Nb–F antisymmetrically"}, {"frequency_cm-1": 402, "symmetry": "Bu (⊥ b)", "relative_intensity": 79, "raman_active": false, "kinetic_energy": "F 61%, Nb 37%", "motion": "stretches Nb–F antisymmetrically"}, {"frequency_cm-1": 441, "symmetry": "Bu (⊥ b)", "relative_intensity": 82, "raman_active": false, "kinetic_energy": "F 58%, Nb 40%", "motion": "stretches Nb–F antisymmetrically"}, {"frequency_cm-1": 447, "symmetry": "Au (∥ b)", "relative_intensity": 100, "raman_active": false, "kinetic_energy": "F 59%, Nb 40%", "motion": "stretches Nb–F antisymmetrically"}, {"frequency_cm-1": 598, "symmetry": "Ag", "relative_intensity": null, "raman_active": true, "kinetic_energy": "F 100%", "motion": "stretches Nb–F symmetrically"}]}, "ground_state": {"method": "r²SCAN", "program": "dft", "energy_above_hull_meV_per_atom": 99, "magnetic_order": "ferromagnetic", "kind_of_order_is_decided_in_this_method": false}, "notes_on_the_results": {"notes": ["The second strongest line, at 441 cm⁻¹, is 82% as strong as the strongest, so a small error could make them change places.", "The Born charges, as means over directions and each element's atoms, are 3.49 for Sn, 5.05 for Nb and −1.42 for F. A line's dipole needn't follow from the mean Born charges, since their principal values run from −3.32 to −0.45 for F.", "The lowest vibration at Γ, at 22i cm⁻¹, is too near zero to tell whether the crystal would distort.", "The remaining notes are on the crystal's structure and ground state.", "The crystal's relaxation began in space group Fm-3m with 8 atoms in the primitive cell, and didn't keep that symmetry.", "The magnetic order is undecided, since the lowest states are too close to rank with confidence.", "The gap depends on the order: in r²SCAN and on the same k-points, another state, with opposed spins and no net moment, has a gap that is 0.16 eV wider.", "Without a U, the gap in r²SCAN of a compound with moments on an open d shell can be several times too narrow."]}, "run_times": {"this_property": ["r²SCAN finite-difference Γ-point phonons with their ground state, 2 runs (8 atoms, spin-polarised): 4.7 min (252 k-points) and 14 min (10×10×10 k-mesh) on 16 vCPUs (Intel Xeon).", "r²SCAN single point with Berry-phase polarisation, 15 runs (8 atoms, 7×7×7 k-mesh, spin-polarised): 19 to 56 s each on 16 vCPUs (Intel Xeon), summing to 8.8 min.", "HSE06 single point (8 atoms, 48 k-points, spin-polarised): 23 s on 16 vCPUs (Intel Xeon).", "HSE06 DFPT permittivity and Born charges with their ground state (8 atoms, 48 k-points, further k-points of its own for the field's response, spin-polarised): 4.7 min on 32 vCPUs (Intel Xeon).", "Together these used 10 vCPU-hours."]}}